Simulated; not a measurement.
{"formula": "CsMg2In2Cl7", "space_group": "R32", "property": "band gap", "method": {"name": "HSE06, without phonons or spin–orbit coupling, but for the values that name the coupling", "program": "dft", "known_error": "In our tests on 31 oxides and halides of Zn, Cd, Ga, In, Ge, Sn or Sb, HSE06's gap was nearly always narrower than the measured one, by 0.55 eV on average."}, "notes": ["HSE06's band edges were sought on its k-mesh, at points where the ground state's bands lie at or near their edges, and where its own levels pointed to a narrower gap. So a place that symmetry doesn't fix is usually taken from those bands, and is only rough.", "Coordinates of k are in the reciprocal axes of the conventional cell."], "values": {"band_gap_eV": 4.0, "gap_type": "indirect", "valence_top_at": "Γ", "conduction_bottom_at": "near k = (0.33, 0.33, 0)", "least_direct_gap_eV": 4.33, "least_direct_gap_at": "near k = (0.29, 0.33, 0.92)", "band_gap_with_spin_orbit_eV": 3.98}, "structure": {"cell": {"a": 6.976, "c": 30.487}, "sites": [["Cs", "3a", 0, 0, 0], ["Mg", "6c", 0, 0, 0.4226], ["In", "6c", 0, 0, 0.2023], ["Cl", "3b", 0, 0, 0.5], ["Cl", "18f", 0.0135, 0.3989, 0.9315]], "relaxed_in": "r²SCAN+rVV10", "starting_structure": "a calculated one from the Alexandria database"}, "ground_state": {"method": "r²SCAN+rVV10", "program": "dft", "energy_above_hull_meV_per_atom": 120, "band_gap_eV": 3.52, "magnetic_order": "none"}, "notes_on_the_results": {"notes": ["The gap with spin–orbit coupling is HSE06's, less the 0.02 eV that the coupling takes from the gap in r²SCAN on this structure."]}, "run_times": {"this_property": ["HSE06 single point with band energies (12 atoms, 16 k-points, bands at 4 k-points): 29 s on 16 vCPUs (Intel Xeon).", "r²SCAN single point, 2 runs (12 atoms): 15 s (25 k-points) and 20 s (108 k-points) on 4 vCPUs (Intel Xeon).", "r²SCAN single point with band energies, 3 runs (12 atoms, 25 k-points): from 24 s (bands at 16 k-points) to 49 s (bands at 40 k-points) on 4 vCPUs (Intel Xeon), summing to 1.9 min.", "r²SCAN+SOC single point with band energies (12 atoms, 25 k-points, with a search for the band edges over many further k-points): 64 s on 16 vCPUs (Intel Xeon).", "Together these used 35 vCPU-minutes.", "Of these, the runs added for a study of the band edges with spin–orbit coupling (methods run: r²SCAN, r²SCAN+SOC) used 27 vCPU-minutes.", "A calculation may also rest on runs that weren't added for it."]}}